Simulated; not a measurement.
{"formula": "TbIrSi3", "space_group": "I4mm", "property": "Bader charges", "method": {"name": "r²SCAN, with Bader's analysis of the density", "program": "our DFT code", "known_error": "In our tests on ten compounds of lanthanides with 4f in the core, our DFT code's charge on the lanthanide was 0.03 to 0.08 e higher than VASP's, and no other element's differed by more."}, "notes": ["Sites are numbered by element in the order of the structure's list, and are given only where an element's atoms differ by 0.05 e or more.", "A Bader charge is not an oxidation state: in a salt it's usually smaller, and in an alloy it also counts how the atoms share the space.", "Our own script averages the atoms' charges, and gives any maximum of the density on a bond between two like atoms of a non-metal or metalloid to those atoms.", "Electrons between the atoms, as in an electride, count as an atom's unless the density has a maximum there.", "The values leave out spin–orbit coupling.", "The remaining notes are on the crystal's structure and ground state.", "Tb is calculated as trivalent, with its 4f electrons held in the core, so their moment and levels are left out. Its PAW file is pslibrary's, regenerated with an added f projector that was set by agreement with VASP.", "The ground state's values with spin–orbit coupling are our DFT code's without it, plus the changes that VASP finds in r²SCAN, since our DFT code can't add it with our PAW files that hold 4f electrons in the core."], "structure": {"cell": {"a": 4.176, "c": 9.78}, "sites": [["Tb", "2a", 0, 0, 0], ["Ir", "2a", 0, 0, 0.3447], ["Si", "2a", 0, 0, 0.5824], ["Si", "4b", 0, 0.5, 0.2327]], "relaxed_in": "r²SCAN", "starting_structure": "a calculated one from the Materials Project"}, "values": {"mean_charges_e": {"Tb": 1.67, "Ir": -2.67, "Si": 0.33}, "charges_of_unlike_sites_e": {"Si1": -0.19, "Si2": 0.59}, "mean_basin_volumes_Å3": {"Tb": 16.3, "Ir": 26.2, "Si": 14.3}}, "ground_state": {"method": "r²SCAN", "program": "our DFT code", "energy_above_hull_meV_per_atom": 0, "magnetic_order_without_4f_moments": "none"}, "run_times": {"this_property": ["Our DFT code, r²SCAN single point with Bader charges (5 atoms, 1,125 k-points): 13 s on 4 vCPUs (AMD EPYC)."]}}